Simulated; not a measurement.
{"formula": "Ag2MgSnS4", "space_group": "I-4", "property": "self-trapping of a carrier as a small polaron", "of": {"carrier": "hole"}, "method": {"name": "r²SCAN supercell at one k-point, searched from several distortions in PBEsol, with the carrier's self-interaction avoided by taking its energy from an orbital of the distorted, neutral cell and its forces from a run with a twentieth of it", "program": "VASP 6.6.1, with our DFT code for the permittivities", "known_error": "In 34 cases in oxides and halides, of which only three were free holes, it agreed with measurement on whether a carrier traps itself."}, "notes": ["A starting distortion around a single atom was calculated for S and Ag, and for no other element.", "Only a few of the crystal's bonds and sites were distorted, so a trap elsewhere isn't ruled out.", "The values leave out spin–orbit coupling.", "The remaining notes are on the crystal's structure and ground state.", "r²SCAN puts Cu's and Ag's filled d levels too high, so such a compound's gap is typically 0.6 to 1.1 eV too narrow, and can close."], "values": {"trapping_energy_eV": 0.0}, "structure": {"cell": {"a": 5.84, "c": 11.214}, "sites": [["Ag", "2a", 0, 0, 0], ["Ag", "2c", 0, 0.5, 0.25], ["Mg", "2b", 0, 0, 0.5], ["Sn", "2d", 0, 0.5, 0.75], ["S", "8g", 0.2306, 0.254, 0.6254]], "relaxed_in": "r²SCAN", "starting_structure": "a calculated one from the Alexandria database"}, "ground_state": {"method": "r²SCAN", "program": "our DFT code", "energy_above_hull_meV_per_atom": 5, "magnetic_order": "none"}, "notes_on_the_results": {"notes": ["The supercell has 48 atoms, and its images lie 10.8 Å apart. In that cell, at one mean-value k-point, away from Γ, VASP relaxed five starting distortions with PBEsol, in which none bound the hole, and then the likeliest of them with r²SCAN. In r²SCAN, at that k-point, the undistorted cell's highest filled orbital is 50% on Ag and 47% on S, counting only what lies within spheres about the atoms.", "No self-trapped hole was found. From the likeliest starting structure it spread too far to count as localised in both functionals, even when the forces that it exerts on the atoms were artificially increased. So the trapping energy is given as 0. A large polaron, wider than the cell, isn't ruled out."]}, "run_times": {"this_property": ["Our DFT code, r²SCAN single point (8 atoms, 4×4×4 k-mesh): 9 s on 4 vCPUs (Intel Xeon).", "Our DFT code, r²SCAN DFPT Γ-point phonons, permittivity and Born charges with their ground state (8 atoms, 128 k-points, further k-points of its own for the field's response): 54 s on 16 vCPUs (AMD EPYC).", "pydefect, finite-size charge corrections, 2 runs: 3 to 4 s each on 4 vCPUs (AMD EPYC)."]}}